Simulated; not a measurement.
{"formula": "C14H13N3O", "space_group": "P2_1", "property": "electric field gradients and quadrupole couplings", "method": {"name": "r²SCAN+rVV10", "program": "dft", "known_error": "In our tests on 74 crystals, 83 quadrupole couplings of various elements lay typically 10% from the measured ones, and within 25% four times in five, though small ones can be far off."}, "notes": ["The gradients are for atoms at rest. Vzz is the tensor's principal value of largest size. A coupling is the size of eQVzz/h, for the isotope's tabulated quadrupole moment Q (Stone, IAEA, INDC(NDS)-0833, 2021). A site's number counts its element's sites in the structure's order.", "Our tests had no ²H, and no ¹⁴N in a molecule. Where water or a CH₃, NH₃ or NH₄ group turns, a measured coupling is an average, and can be far smaller.", "The remaining notes are on the crystal's structure and ground state.", "In a crystal of molecules, the gap in r²SCAN+rVV10 was typically 35 to 45% narrower than by G₀W₀ in our tests."], "caution": "The crystal's structure or ground state is in some doubt; see the notes after the results.", "structure": {"cell": {"a": 6.194, "b": 9.009, "c": 10.614, "beta": 103.32}, "sites": [["C", "2a", 0.082, 0, 0.1608], ["C", "2a", -0.0429, 0.5381, 0.9698], ["C", "2a", -0.0062, 0.6181, 0.4655], ["C", "2a", 0.0749, 0.4109, 0.8005], ["C", "2a", 0.0951, 0.5921, 0.3621], ["C", "2a", 0.1465, 0.4907, 0.0569], ["C", "2a", 0.2838, 0.0575, 0.2542], ["C", "2a", 0.1044, 0.7103, 0.5624], ["C", "2a", 0.2642, 0.36, 0.8876], ["C", "2a", 0.3037, 0.4006, 0.018], ["C", "2a", 0.3031, 0.6568, 0.3587], ["C", "2a", 0.368, 0.7595, 0.9286], ["C", "2a", 0.3129, 0.7743, 0.56], ["C", "2a", 0.4157, 0.7486, 0.46], ["H", "2a", 0.1663, 0.0703, 0.534], ["H", "2a", 0.1579, 0.1079, 0.9942], ["H", "2a", 0.0502, 0.3807, 0.6992], ["H", "2a", 0.2847, 0.0252, 0.3532], ["H", "2a", 0.0299, 0.7376, 0.6424], ["H", "2a", 0.2406, 0.7359, 0.8421], ["H", "2a", 0.4367, 1.0152, 0.2322], ["H", "2a", 0.2927, 0.1785, 0.25], ["H", "2a", 0.2927, 0.8099, 1.0018], ["H", "2a", 0.4527, 0.6573, 0.9672], ["H", "2a", 0.3793, 0.2883, 0.8535], ["H", "2a", 0.4264, 0.2993, 0.5423], ["H", "2a", 0.3912, 0.846, 0.6397], ["O", "2a", 0.4811, 0.3592, 0.1103], ["N", "2a", 0.0199, 0.5163, 0.2512], ["N", "2a", 0.1789, 0.538, 0.1878], ["N", "2a", 0.3522, 0.6205, 0.245]], "relaxed_in": "r²SCAN+rVV10", "starting_structure": "a measured one from the Crystallography Open Database"}, "values": {"sites": {"C1": {"Vzz_1e21_V_per_m2": 2.47, "asymmetry": 0.27}, "C2": {"Vzz_1e21_V_per_m2": 2.64, "asymmetry": 0.29}, "C3": {"Vzz_1e21_V_per_m2": 2.57, "asymmetry": 0.34}, "C4": {"Vzz_1e21_V_per_m2": 2.96, "asymmetry": 0.09}, "C5": {"Vzz_1e21_V_per_m2": -2.09, "asymmetry": 0.74}, "C6": {"Vzz_1e21_V_per_m2": 2.74, "asymmetry": 0.78}, "C7": {"Vzz_1e21_V_per_m2": 0.73, "asymmetry": 0.39}, "C8": {"Vzz_1e21_V_per_m2": 2.88, "asymmetry": 0.15}, "C9": {"Vzz_1e21_V_per_m2": 2.07, "asymmetry": 0.39}, "C10": {"Vzz_1e21_V_per_m2": -3.03, "asymmetry": 0.17}, "C11": {"Vzz_1e21_V_per_m2": -2.1, "asymmetry": 0.72}, "C12": {"Vzz_1e21_V_per_m2": 4.69, "asymmetry": 0.09}, "C13": {"Vzz_1e21_V_per_m2": 2.9, "asymmetry": 0.14}, "C14": {"Vzz_1e21_V_per_m2": 2.41, "asymmetry": 0.38}, "H1": {"Vzz_1e21_V_per_m2": 2.91, "asymmetry": 0.06, "isotope": "2H", "quadrupole_coupling_size_MHz": 0.201, "highest_NQR_line_MHz": 0.154}, "H2": {"Vzz_1e21_V_per_m2": 2.85, "asymmetry": 0.07, "isotope": "2H", "quadrupole_coupling_size_MHz": 0.197, "highest_NQR_line_MHz": 0.151}, "H3": {"Vzz_1e21_V_per_m2": 2.84, "asymmetry": 0.06, "isotope": "2H", "quadrupole_coupling_size_MHz": 0.196, "highest_NQR_line_MHz": 0.15}, "H4": {"Vzz_1e21_V_per_m2": 2.85, "asymmetry": 0.03, "isotope": "2H", "quadrupole_coupling_size_MHz": 0.197, "highest_NQR_line_MHz": 0.149}, "H5": {"Vzz_1e21_V_per_m2": 2.88, "asymmetry": 0.06, "isotope": "2H", "quadrupole_coupling_size_MHz": 0.199, "highest_NQR_line_MHz": 0.152}, "H6": {"Vzz_1e21_V_per_m2": 2.84, "asymmetry": 0.09, "isotope": "2H", "quadrupole_coupling_size_MHz": 0.196, "highest_NQR_line_MHz": 0.152}, "H7": {"Vzz_1e21_V_per_m2": 2.76, "asymmetry": 0.03, "isotope": "2H", "quadrupole_coupling_size_MHz": 0.19, "highest_NQR_line_MHz": 0.144}, "H8": {"Vzz_1e21_V_per_m2": 2.78, "asymmetry": 0.03, "isotope": "2H", "quadrupole_coupling_size_MHz": 0.192, "highest_NQR_line_MHz": 0.145}, "H9": {"Vzz_1e21_V_per_m2": 2.68, "asymmetry": 0.09, "isotope": "2H", "quadrupole_coupling_size_MHz": 0.185, "highest_NQR_line_MHz": 0.143}, "H10": {"Vzz_1e21_V_per_m2": 2.72, "asymmetry": 0.1, "isotope": "2H", "quadrupole_coupling_size_MHz": 0.188, "highest_NQR_line_MHz": 0.146}, "H11": {"Vzz_1e21_V_per_m2": 2.77, "asymmetry": 0.09, "isotope": "2H", "quadrupole_coupling_size_MHz": 0.191, "highest_NQR_line_MHz": 0.148}, "H12": {"Vzz_1e21_V_per_m2": 2.88, "asymmetry": 0.06, "isotope": "2H", "quadrupole_coupling_size_MHz": 0.199, "highest_NQR_line_MHz": 0.152}, "H13": {"Vzz_1e21_V_per_m2": 2.79, "asymmetry": 0.06, "isotope": "2H", "quadrupole_coupling_size_MHz": 0.193, "highest_NQR_line_MHz": 0.148}, "O": {"Vzz_1e21_V_per_m2": 17.3, "asymmetry": 0.67, "isotope": "17O", "quadrupole_coupling_size_MHz": 10.7, "highest_NQR_line_MHz": 2.99}, "N1": {"Vzz_1e21_V_per_m2": -8.63, "asymmetry": 0.72, "Vzz_axis": "at 69° to its shortest bond (to N)", "isotope": "14N", "quadrupole_coupling_size_MHz": 4.27, "highest_NQR_line_MHz": 3.97}, "N2": {"Vzz_1e21_V_per_m2": -5.72, "asymmetry": 0.65, "Vzz_axis": "at 87° to its shortest bond (to N)", "isotope": "14N", "quadrupole_coupling_size_MHz": 2.83, "highest_NQR_line_MHz": 2.58}, "N3": {"Vzz_1e21_V_per_m2": -8.53, "asymmetry": 0.78, "Vzz_axis": "at 68° to its shortest bond (to N)", "isotope": "14N", "quadrupole_coupling_size_MHz": 4.22, "highest_NQR_line_MHz": 3.99}}}, "ground_state": {"method": "r²SCAN+rVV10", "program": "dft", "energy_above_hull_meV_per_atom": 246, "magnetic_order": "none"}, "notes_on_the_results": {"notes": ["By Löwdin's projections, N1's p orbital along the axis of Vzz holds 1.53 electrons, and the two across it 1.11 each on average; N2's p orbital along the axis of Vzz holds 1.40 electrons, and the two across it 1.10 each on average; N3's p orbital along the axis of Vzz holds 1.53 electrons, and the two across it 1.12 each on average. These counts move charge from anions to cations, so they compare only between sites with like neighbours, and to about 0.03 electron. In our tests such counts followed large changes of a gradient, but not always those of about 10%.", "The remaining notes are on the crystal's structure and ground state.", "The crystal's relaxation moved far from the starting structure.", "Its volume ends 9% smaller and its cell's a ends 13% shorter than in the measured structure from which it began. The calculation leaves out thermal and zero-point expansion."]}, "run_times": {"this_property": ["r²SCAN+rVV10 single point with electric field gradients (62 atoms, 60 k-points): 30 s on 16 vCPUs (AMD EPYC).", "r²SCAN+rVV10 single point (62 atoms, 60 k-points): 47 s on 16 vCPUs (AMD EPYC).", "Together these used 21 vCPU-minutes."]}}